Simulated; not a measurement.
{"formula": "Ba2Pd6GaSi", "space_group": "C2/m", "property": "Bader charges", "method": {"name": "r²SCAN, with Bader's analysis of the density", "program": "our DFT code", "known_error": "In our tests on over 100 crystals, our DFT code's and VASP's mean charges of an element differed by 0.01 e in the median, and by about 0.3 e at most, in perchlorates, where our DFT code's match a calculation with all the electrons."}, "notes": ["Sites are numbered by element in the order of the structure's list, and are given only where an element's atoms differ by 0.05 e or more.", "A Bader charge is not an oxidation state: in a salt it's usually smaller, and in an alloy it also counts how the atoms share the space.", "Our own script averages the atoms' charges, and gives any maximum of the density on a bond between two like atoms of a non-metal or metalloid to those atoms.", "Electrons between the atoms, as in an electride, count as an atom's unless the density has a maximum there."], "values": {"mean_charges_e": {"Ba": 1.32, "Pd": -0.6, "Ga": 0.29, "Si": 0.65}, "charges_of_unlike_sites_e": {"Pd1": -0.54, "Pd2": -0.63}, "mean_basin_volumes_Å3": {"Ba": 26.0, "Pd": 22.0, "Ga": 16.3, "Si": 13.6}}, "structure": {"cell": {"a": 11.976, "b": 5.813, "c": 7.878, "beta": 128.65}, "sites": [["Ba", "4i", 0.2601, 0, 0.8148], ["Pd", "4i", 0.251, 0, 0.3618], ["Pd", "8j", 0.0326, 0.242, 0.2985], ["Ga", "2a", 0, 0, 0], ["Si", "2d", 0, 0.5, 0.5]], "relaxed_in": "r²SCAN", "starting_structure": "a calculated one from the Alexandria database"}, "ground_state": {"method": "r²SCAN", "program": "our DFT code", "energy_above_hull_meV_per_atom": 23, "magnetic_order": "none"}, "run_times": {"this_property": ["Our DFT code, r²SCAN single point with Bader charges (10 atoms, 480 k-points): 19 s on 16 vCPUs (AMD EPYC)."]}}